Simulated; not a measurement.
{"formula": "AgTiF5", "space_group": "Immm", "property": "dielectric response", "method": {"name": "r²SCAN perturbation theory, at 0 K", "program": "dft", "known_error": "In our tests against measurements, in r²SCAN, electronic permittivities under 5, in transition metals' compounds, were typically 10% off (4 crystals), and static ones under 20 were 4% off (85, mostly measured at room temperature)."}, "notes": ["The indices and the reflectance, at normal incidence, hold well below the gap and above the vibrations, and the polarisability is by Clausius and Mossotti's relation. A single permittivity is a mean over directions, and the single index and the reflectance follow from the mean electronic permittivity. The principal indices are listed lowest first, and the birefringence is their spread.", "Tensors have x along a and y in the plane of a and b, and a Born tensor is that of the atom at its site's listed position, with a row for each direction of the field. An element's sites are numbered in the structure's order.", "The listed frequencies are harmonic, at Γ and transverse, with each degenerate set given once, and a negative one is imaginary. Stability away from Γ wasn't calculated.", "The remaining notes are on the crystal's structure and ground state.", "r²SCAN puts Cu's and Ag's filled d levels too high, so such a compound's gap is typically 1 to 2 eV too narrow, and can close."], "caution": "Some of these results are doubtful; see the notes after them.", "values": {"static_permittivity": 17.4, "electronic_permittivity": 2.85, "ionic_permittivity": 14.6, "refractive_index": 1.69, "principal_refractive_indices": [1.613, 1.676, 1.77], "birefringence": 0.156, "reflectance_below_the_gap": 0.065, "electronic_polarisability_Å3_per_formula_unit": 10.0, "static_permittivity_tensor": [[36.9, 0, 0], [0, 9.56, 0], [0, 0, 5.8]], "electronic_permittivity_tensor": [[2.6, 0, 0], [0, 3.13, 0], [0, 0, 2.81]], "born_charges_e": [{"site": "Ag", "mean": 1.37, "tensor": [[1.33, 0, 0], [0, 1.26, 0], [0, 0, 1.5]]}, {"site": "Ti", "mean": 5.0, "tensor": [[5.0, 0, 0], [0, 5.16, 0], [0, 0, 4.83]]}, {"site": "F1", "mean": -1.43, "tensor": [[-3.2, 0, 0], [0, -0.62, 0], [0, 0, -0.46]]}, {"site": "F2", "mean": -1.27, "tensor": [[-0.95, 0, 0], [0, -2.35, 0], [0, 0, -0.53]]}, {"site": "F3", "mean": -1.19, "tensor": [[-0.62, 0, 0], [0, -0.56, 0], [0, 0, -2.41]]}], "infrared_active_frequencies_cm-1": [40, 81, 99, 128, 152, 176, 190, 279, 294, 454, 560, 620], "permittivity_that_each_adds": [6.02, 1.56, 3.67, 0.55, 0.01, 0.0, 1.34, 0.04, 0.02, 0.42, 0.53, 0.42], "other_optical_frequencies_cm-1": [-23, 164, 198, 277, 482, 609], "highest_polar_longitudinal_frequency_cm-1": 748}, "structure": {"cell": {"a": 3.897, "b": 6.775, "c": 8.36}, "sites": [["Ag", "2a", 0, 0, 0], ["Ti", "2c", 0.5, 0.5, 0], ["F", "2d", 0.5, 0, 0.5], ["F", "4h", 0, 0.274, 0.5], ["F", "4i", 0, 0, 0.281]], "relaxed_in": "r²SCAN", "starting_structure": "a calculated one from the Alexandria database"}, "ground_state": {"method": "r²SCAN", "program": "dft", "energy_above_hull_meV_per_atom": 5, "magnetic_order": "none"}, "notes_on_the_results": {"notes": ["Of the 14.6 that the ions add to the mean permittivity, 6.02 comes from the vibration at 40 cm⁻¹ (kinetic energy 71% F and 29% Ag), 3.67 from that at 99 cm⁻¹ (67% Ti, 17% F and 16% Ag) and 1.56 from that at 81 cm⁻¹ (53% Ag and 42% F).", "The lowest optical vibration's kinetic energy is 100% F, and the highest one's 56% F and 44% Ti.", "The lowest frequency is too near zero to tell whether the crystal would distort, since for such a vibration a real one under 29 cm⁻¹ can't be told from an imaginary one.", "By site, the lowest vibration's kinetic energy is 51% F3 and 49% F2.", "The structure's symmetry forbids piezoelectricity."]}, "run_times": {"this_property": ["r²SCAN DFPT Γ-point phonons, permittivity and Born charges with their ground state (7 atoms, 144 k-points, further k-points of its own for the field's response): 15 s on 16 vCPUs (Intel Xeon)."]}}